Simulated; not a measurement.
{"formula": "Rb4Au2IBr", "space_group": "P2/m", "property": "band gap", "method": {"name": "HSE06, without phonons or spin–orbit coupling, but for the values that name the coupling", "program": "dft", "known_error": "In our tests on 150 semiconductors to which it gave 1 to 4 eV, HSE06 missed the measured gap by 0.3 eV on average, and was up to about 1 eV too narrow in ionic ones."}, "notes": ["The change that spin–orbit coupling makes to the gap is from HSE06 made self-consistent with it.", "In our tests on 16 gaps under 4 eV, HSE06 with the coupling was 0.2 eV narrower than measured on average, and it can be 1 eV narrower in an ionic crystal.", "Coordinates of k are in the reciprocal axes of the conventional cell."], "structure": {"cell": {"a": 8.528, "b": 4.919, "c": 8.57, "beta": 109.34}, "sites": [["Rb", "2m", 0.2622, 0, 0.7594], ["Rb", "2n", 0.2577, 0.5, 0.2471], ["Au", "1a", 0, 0, 0], ["Au", "1e", 0.5, 0.5, 0], ["I", "1f", 0, 0.5, 0.5], ["Br", "1g", 0.5, 0, 0.5]], "relaxed_in": "r²SCAN+rVV10", "starting_structure": "a calculated one from the Alexandria database"}, "values": {"band_gap_eV": 3.39, "gap_type": "direct", "valence_top_at": "zone-boundary point k = (0.5, 0.5, 0)", "conduction_bottom_at": "zone-boundary point k = (0.5, 0.5, 0)", "least_direct_gap_eV": 3.39, "band_gap_with_spin_orbit_eV": 3.34, "least_direct_gap_with_spin_orbit_eV": 3.34}, "ground_state": {"method": "r²SCAN+rVV10", "program": "dft", "energy_above_hull_meV_per_atom": 67, "band_gap_eV": 3.15, "band_gap_with_spin_orbit_eV": 3.07, "magnetic_order": "none"}, "notes_on_the_results": {"notes": ["The conduction bands are as low at the zone-boundary point k = (0, 0, 0.5), to within 0.01 eV."]}, "run_times": {"this_property": ["HSE06 single point (8 atoms, 16 k-points): 17 s on 16 vCPUs (Intel Xeon).", "HSE06 single point with band energies (8 atoms, 12 k-points, bands at 2 k-points): 15 s on 16 vCPUs (Intel Xeon).", "HSE06+SOC single point with band energies (8 atoms, 12 k-points, bands at 2 k-points): 91 s on 16 vCPUs (Intel Xeon).", "Together these used 33 vCPU-minutes."]}}